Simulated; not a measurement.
{"formula": "CsSm(CO3)2", "space_group": "C2/c", "property": "point defect", "of": {"defect": "F on O's site", "site": ["O", "8f", 0.2438, 0.4671, 0.3742]}, "method": {"name": "r²SCAN supercell at one k-point, searched from several starting structures in PBEsol, corrected for its size, and set against HSE06's band edges", "program": "VASP 6.6.1, with our DFT code for the band edges and the permittivity, and pydefect 0.10.1 for the correction"}, "notes": ["Only the nearest neighbours are listed, so longer bonds may be left out.", "The remaining notes are on the crystal's structure and ground state.", "Sm is calculated as trivalent, with its 4f electrons held in the core, so their moment and levels are left out. Its PAW file is pslibrary's, regenerated with an added f projector that was set by agreement with VASP.", "Sm's empty 4f level may really lie below the conduction band, and narrow the gap.", "The gap in r²SCAN is usually too narrow, unless a real 4f level lies inside it."], "caution": "Some of these results are doubtful; see the notes after them.", "structure": {"cell": {"a": 9.132, "b": 9.396, "c": 7.411, "beta": 111.13}, "sites": [["Cs", "4e", 0, 0.1, 0.25], ["Sm", "4e", 0, 0.5951, 0.25], ["C", "8f", 0.2207, 0.3739, 0.2401], ["O", "8f", 0.0855, 0.3811, 0.0971], ["O", "8f", 0.1779, 0.2202, 0.753], ["O", "8f", 0.2438, 0.4671, 0.3742]], "relaxed_in": "r²SCAN", "starting_structure": "a calculated one from the Alexandria database"}, "values": {"stable_charges": null, "transition_levels": null, "formation_energy_with_fermi_level_at_valence_band_top_eV": null, "formation_energy_with_fermi_level_in_mid_gap_eV": null}, "ground_state": {"method": "r²SCAN", "program": "our DFT code", "energy_above_hull_meV_per_atom": 13, "magnetic_order_without_4f_moments": "none"}, "notes_on_the_results": {"notes": ["Charges from +1 to −1 were calculated, in a supercell of 80 atoms whose images lie 9.5 Å apart. There, at one mean-value k-point, away from Γ, VASP relaxed 13 defect structures with PBEsol, and then, with r²SCAN, the best at each charge that the defect held. A relaxation stops, often at its first step in the second functional, once it is predicted to gain under 4 meV more in the first or 8 meV in the second, and that gain is counted. One that runs out of steps may have up to 50 meV left. The size correction (after Kumagai and Oba) uses a static permittivity of 7.7 to 8.0 by axis. Of three sites it is on the one that is lowest at a charge of +1, by 0.10 and 0.15 eV in PBEsol. Its other charges were started only there, and on another site its levels may differ.", "The band edges are HSE06's, by our DFT code, 6.0 eV apart. Aligned by the mean electrostatic potential, HSE06's valence-band top lies 0.86 eV below r²SCAN's, and its conduction-band bottom 0.42 eV above r²SCAN's, whose gap is 4.76 eV with the supercell's settings. The 4f electrons of Sm are held in the core, so any band edge, level or trapping that they would bring is left out. Unless it is said below, a deep level stays put while those edges move, so its depth changes by that edge's shift.", "The defect's levels aren't settled, since at a charge of 0 a run didn't finish or didn't settle.", "The study goes on without counting those runs of the defect, so none of the numbers below is settled. As the Fermi level rises through the gap, the defect's charge goes from +1 to 0, then −1. (+1/0) lies 3.52 eV above the valence-band top and 2.53 eV below the conduction-band bottom. (0/−1) lies 3.71 eV above the valence-band top and 2.34 eV below the conduction-band bottom. A missing state could only deepen the donor level.", "At a charge of +1, it has 1 C at 1.46 Å, where O had 1 C at 1.28 Å. At a charge of 0, with one unpaired electron and 54% of the atoms' spin on one C, it has 1 Sm at 2.21 Å, 2 C at 2.37 to 2.79 Å, 1 O at 2.67 Å and 2 Cs at 2.84 to 2.97 Å, where O had 1 C at 1.28 Å, 1 O at 2.20 Å, 1 Sm at 2.40 Å and 2 Cs at 2.99 to 3.07 Å, and lies 0.5 Å off the site. At a charge of −1, it has 2 Sm at 2.36 to 2.43 Å, 4 O at 2.43 to 2.86 Å, 3 C at 2.63 to 3.17 Å and 2 Cs at 2.88 to 3.19 Å, where O had 1 C at 1.28 Å, 1 Sm at 2.40 Å and 1 Cs at 2.99 Å, and lies 1.8 Å off the site.", "Formation energy, not settled: 1.92 eV with the Fermi level in mid-gap (−1.10 eV at the valence-band top and 0.08 eV at the conduction-band bottom), under the conditions of growth that favour the defect most, with chemical potentials, counted from the elements at 0 K, of −3.35 eV for F and −2.05 eV for O, in equilibrium with elemental C, solid CO₂ from the Materials Project, solid SmF₃ from the Materials Project and solid Cs₂C₂O₅ from our own calculations. Where the energy is below zero, the defect would form until it had moved the Fermi level. The competing phases have Sm only as trivalent, so a real phase with another valence could raise the defect's least cost.", "At a charge of 0 the defect can capture a hole from the valence-band top, which frees 3.52 eV. Its luminescence isn't settled, since its levels aren't, so these numbers are only for information. The atoms then move, by 6.6 amu^½ Å in mass-weighted distance, and give 2.81 eV to phonons, so the emission peaks at 0.71 eV. Of that relaxation, 0.29 eV is the correction for the cell's size, mostly for the ions' polarisation beyond it. The motion and its forces are only those within the cell. By the forces that set off that motion, the phonons' mean energy is 67 meV, and so the Huang–Rhys factor is 42. That makes the band 1.02 eV wide at half its height in the cold, and 1.10 eV at 300 K. The two states' parabolas cross 0.05 eV up, which is the classical barrier to capture without light. Any error in HSE06's gap passes into these energies.", "At a charge of 0 at least one starting structure didn't settle, or rearranged the whole cell, and is left out.", "The remaining notes are on the crystal's structure and ground state.", "The crystal lies 13 meV per atom above another structure of this formula, one built by analogy with a form of CsPrC₂O₆, in space group P-1."], "on_the_method": {"known_error": "Twenty donors' levels were 0.15 eV from measured ones on average, but the seven deeper than 0.1 eV were 0.4 off and the worst 1.4; formation energies were 0.5 eV off for Schottky and Frenkel pairs, nearly all in halides, and a like calculation of neutral oxygen vacancies was 0.8 eV off."}}, "run_times": {"this_property": ["Our DFT code, r²SCAN single point (20 atoms, 36 k-points): 16 s on 4 vCPUs (Intel Xeon).", "Our DFT code, HSE06 single point with band energies (20 atoms, 18 k-points, bands at 1 k-point): 37 s on 16 vCPUs (AMD EPYC).", "Our DFT code, r²SCAN single point with band energies (20 atoms, 63 k-points, bands at 4 k-points): 33 s on 4 vCPUs (Intel Xeon).", "Our DFT code, r²SCAN DFPT Γ-point phonons, permittivity and Born charges with their ground state (20 atoms, 36 k-points): 3.6 min on 16 vCPUs (AMD EPYC).", "pydefect, finite-size charge corrections, 14 runs: 2 to 4 s each on 4 vCPUs, summing to 36 s.", "Its runs, timed or not, include those on the perfect crystal, and any on an element, but not those behind its hull of competing phases."]}}